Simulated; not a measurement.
{"formula": "ZrMoFe", "space_group": "Amm2", "property": "altermagnetism and spin splitting", "method": {"name": "r²SCAN", "program": "dft", "known_error": "Its classing of a given order agreed with a second analysis for all 137 antiferromagnets in our tests, so it is as sure as the calculated order and structure."}, "notes": ["The remaining notes are on the crystal's structure and ground state.", "r²SCAN puts the magnetic metals Cr, Fe and Co too low in energy beside many of their compounds, so one that has been made can seem unstable, most of all where that element is among its competing phases.", "r²SCAN can give a metal moments that are too large, or that the real one lacks, and can choose the wrong order."], "structure": {"cell": {"a": 8.527, "b": 5.201, "c": 8.988}, "sites": [["Zr", "4c", 0.197, 0, 0], ["Zr", "4c", 0.3187, 0, 0.3314], ["Mo", "2a", 0, 0, 0.4967], ["Mo", "2b", 0.5, 0, 0.829], ["Mo", "4d", 0, 0.249, 0.2481], ["Fe", "4c", 0.2601, 0, 0.6629], ["Fe", "4e", 0.5, 0.2475, 0.0753]], "relaxed_in": "r²SCAN", "starting_structure": "a calculated one from the Alexandria database"}, "values": {"is_altermagnet": false, "largest_spin_moment_within_a_sphere_μB": 2.64, "best_other_order_less_best_altermagnet_meV_per_magnetic_atom": -265}, "ground_state": {"method": "r²SCAN", "program": "dft", "energy_above_hull_meV_per_atom": 65, "magnetic_order": "antiferromagnetic"}, "notes_on_the_results": {"notes": ["In the calculated order, spins are parallel out to 4.09 Å, and opposed in all of the Fe1–Fe2 pairs at 4.43 Å and in all of the Fe1–Fe1 pairs at 4.44 Å. An element's sites are numbered as they come in the structure. The real crystal's pattern can be another.", "It isn't an altermagnet, since a translation takes one spin's atoms to the other's, which makes the two spins' bands the same at every k-point. Of the orders that were searched, the best altermagnet lies 265 meV per Fe higher. That compares the best order of each sort on the structure and k-points of the search's rougher runs, and so leaves out what each gains by relaxing."]}}